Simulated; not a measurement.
{"formula": "Sc4SnSe3", "space_group": "I4/mmm", "property": "relaxed structure and formation energy", "method": {"name": "r²SCAN", "program": "dft", "known_error": "On compounds other than oxides and halides in our tests, it missed measured formation enthalpies by 0.06 eV per atom and volumes by 1.6% on average. Its competing phases and elements may have used any of our builds. Put on one zero, their energies agreed within 0.13 meV per atom in nine of ten, but about one magnetic run in fifty ended in another state."}, "notes": ["A learned potential took the relaxation's first steps, and DFT finished it. No distortion of lower symmetry was looked for, except any that an order of spins or orbitals brings, so the crystal may be unstable against one.", "The values with spin–orbit coupling rest on a further run, with no atom moved. All the others leave it out.", "The hull is built from a list of measured and predicted phases of these elements, in the same method. Most of those were relaxed by a learned potential and then loosely by DFT, which in a few left the potential's cell as it was.", "In our tests the cohesive energies of 22 transition metals missed by 0.4 eV per atom on average, and a compound carries its elements' errors in proportion.", "The states at the Fermi level are averaged over about 0.1 eV.", "A label such as Sc1 counts that element's sites, in the structure's order.", "Our list of phases has no other structure of this formula, so none was compared."], "values": {"formation_energy_eV_per_atom": -1.529, "energy_above_hull_meV_per_atom": 50, "cohesive_energy_eV_per_atom": 4.9, "band_gap_eV": 0.0, "states_at_fermi_level_per_eV_per_atom": 0.44, "unenhanced_sommerfeld_coefficient_mJ_per_K2_per_mol_of_atoms": 1.03, "density_g_per_cm3": 5.11, "volume_Å3_per_atom": 21.75, "magnetic_order": "none", "formation_energy_with_spin_orbit_eV_per_atom": -1.529, "band_gap_with_spin_orbit_eV": 0.0, "states_at_fermi_level_with_spin_orbit_per_eV_per_atom": 0.44, "dimensions_of_bonding": 3, "is_polar": false, "nearest_neighbours_Å": {"Sc–Se": 2.76, "Sc–Sn": 2.79}, "neighbours": {"Sc1": "4 Se at 2.79 Å and 2 Sn at 2.79 Å", "Sc2": "5 Se (1 at 2.76 and 4 at 2.79 Å) and 1 Sn at 2.82 Å", "Sn": "6 Sc (4 at 2.79 and 2 at 2.82 Å) [octahedron]", "Se1": "6 Sc (2 at 2.76 and 4 at 2.79 Å)", "Se2": "6 Sc at 2.79 Å"}, "shortest_distances_of_other_pairs_Å": {"Sc–Sc": 3.92}, "lowest_mixture_of_other_formulas": [{"formula": "Sc5Se6", "space_group": "C2/m", "share_of_atoms": 0.458, "formation_energy_eV_per_atom": -1.941, "structure_is_from": "Alexandria"}, {"formula": "Sc5Sn3Se", "space_group": "P6_3/mcm", "share_of_atoms": 0.375, "formation_energy_eV_per_atom": -1.023, "structure_is_by_analogy": true}, {"formula": "ScSe", "space_group": "P6_3/mmc", "share_of_atoms": 0.167, "formation_energy_eV_per_atom": -1.836, "structure_is_by_analogy": true}], "energy_above_that_mixture_meV_per_atom": 50}, "structure": {"cell": {"a": 5.584, "c": 11.158}, "sites": [["Sc", "4c", 0, 0.5, 0], ["Sc", "4e", 0, 0, 0.2528], ["Sn", "2a", 0, 0, 0], ["Se", "2b", 0, 0, 0.5], ["Se", "4d", 0, 0.5, 0.25]], "relaxed_in": "r²SCAN", "before_relaxation": {"source": "a calculated one from the Alexandria database", "space_group": "I4/mmm", "cell": {"a": 5.598, "c": 11.168}, "sites": [["Sc", "4c", 0, 0.5, 0], ["Sc", "4e", 0, 0, 0.2539], ["Sn", "2a", 0, 0, 0], ["Se", "2b", 0, 0, 0.5], ["Se", "4d", 0, 0.5, 0.25]]}}, "notes_on_the_results": {"notes": ["Through its 4 Se, Sc1 shares edges with 4 Sc, and corners with 12 Sc (Sc–Se–Sc 90 to 180°). Through its 5 Se, Sc2 shares edges with 8 Sc, and corners with 9 Sc (Sc–Se–Sc 91 to 180°). That count leaves out Sn.", "The formation energy is relative to hcp Sc (ferromagnetic in r²SCAN, unlike the real metal; the moments lower that metal by about 40 meV per Sc atom), grey Sn and trigonal Se.", "The ScSe in the mixture lies 33 meV per atom below a measured form, which is in space group Fm-3m (COD 1537916).", "No lower state came from starting with parallel or opposed spins."]}, "run_times": {"relaxation_and_ground_state": ["The learned potential PET-MAD, first guess at the structure, which DFT may not use (8 atoms): 17 s on 4 vCPUs (AMD EPYC).", "r²SCAN single point, 10 runs: from 7 s (8 atoms, 200 k-points, light settings) to 28 s (16 atoms, 100 k-points, spin-polarised, light settings) on 4 vCPUs, summing to 2.5 min.", "r²SCAN single point, 2 runs (16 atoms, 128 k-points, spin-polarised, light settings): 15 s each on 16 vCPUs (AMD EPYC).", "r²SCAN relaxation (8 atoms, 245 k-points, 4 steps): 14 s on 4 vCPUs (Intel Xeon).", "r²SCAN relaxation (8 atoms, 600 k-points, 4 steps): 9 s on 16 vCPUs (AMD EPYC).", "r²SCAN single point with band energies (8 atoms, 245 k-points, bands at 114 k-points): 16 s on 4 vCPUs (AMD EPYC).", "r²SCAN single point with density of states (8 atoms, 147 k-points, 1,176-point k-mesh for the density of states): 28 s on 4 vCPUs (Intel Xeon).", "r²SCAN+SOC single point with density of states (8 atoms, 147 k-points, 1,176-point k-mesh for the density of states): 23 s on 16 vCPUs (AMD EPYC).", "Together these used 32 vCPU-minutes."]}}